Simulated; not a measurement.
{"formula": "RbH2PO4·H2O", "space_group": "P2_1/c", "property": "orbital make-up of the electronic states", "method": {"name": "r²SCAN, with Löwdin's projections of the states", "program": "our DFT code", "known_error": "In our tests on 61 crystals, our DFT code and VASP agreed within 0.05 eV on a centre and 1 point on a share nine times in ten, but another choice of orbitals often changes a share by 10 to 60% of itself, and typically moves a centre by 0.1 eV, or by 0.3 for an early metal's d and 0.7 for a metal's p."}, "notes": ["Our DFT code projects the states on free atoms' orbitals, made orthogonal by Löwdin's method, and our own script averages over energy, so counts and shares are approximate.", "A shell's centre is the mean energy of the middle 80% of its filled states, over all its element's atoms, and its marks are the means around their 10% and 90% points. Its count includes its share of the bonds, so a formally empty shell has one too.", "What a shell has below the lowest energy that is counted, as in the 2s bands of N, O and F, is left out, so its count can be short.", "Energies are from the valence-band top, and states are counted down to −12 eV, or −17 for Rb 4p. A shell may have gaps between its marks, so its centre is a mean and needn't be a level. Weight in a distant band can pull a mark far out, and the centre too.", "The shares of the highest filled and the lowest empty state are means over any states that are degenerate with them. Those within 0.3 eV can differ, since a flatter band nearby can outweigh that state.", "These states are calculated without spin–orbit coupling, which would split Rb 4p.", "The remaining notes are on the crystal's structure and ground state.", "The gap in r²SCAN is typically 20 to 30% too narrow, by our tests."], "caution": "Some of these results are doubtful; see the notes after them.", "values": {"filled_shells": {"Rb 4p": {"electrons_per_atom": 6.0, "centre_eV": -7.79, "lower_mark_eV": -7.9, "upper_mark_eV": -7.5}, "H 1s": {"electrons_per_atom": 0.4, "centre_eV": -6.54, "lower_mark_eV": -8.7, "upper_mark_eV": -3.3}, "P 3p": {"electrons_per_atom": 1.1, "centre_eV": -4.82, "lower_mark_eV": -7.7, "upper_mark_eV": -2.0}, "O 2p": {"electrons_per_atom": 5.0, "centre_eV": -2.58, "lower_mark_eV": -7.0, "upper_mark_eV": -0.3}}, "shares_within_0.3_eV_of_the_valence_band_top_percent": {"O 2p": 98, "the rest": 2}, "shares_within_0.3_eV_of_the_conduction_band_bottom_percent": {"H 1s": 12, "O 2p": 3, "the rest": 85}, "shares_of_the_highest_filled_state_percent": {"O 2p": 98, "the rest": 1}, "shares_of_the_lowest_empty_state_percent": {"H 1s": 12, "O 2p": 2, "the rest": 87}}, "structure": {"cell": {"a": 7.151, "b": 7.762, "c": 9.453, "beta": 104.15}, "sites": [["Rb", "4e", 0.1779, 0.2232, 0.0396], ["H", "4e", 0.0642, 0.5162, 0.2148], ["H", "4e", 0.1214, 0.5862, 0.7765], ["H", "4e", 0.3606, 0.6798, 0.4452], ["H", "4e", 0.4261, 0.5061, 0.8305], ["P", "4e", 0.3667, 0.7091, 0.1536], ["O", "4e", 0.0062, 0.5329, 0.7175], ["O", "4e", 0.2035, 0.5855, 0.1018], ["O", "4e", 0.3585, 0.6352, 0.5441], ["O", "4e", 0.3786, 0.7083, 0.8018], ["O", "4e", 0.432, 0.1219, 0.3449]], "relaxed_in": "r²SCAN", "starting_structure": "a calculated one from the Materials Project"}, "ground_state": {"method": "r²SCAN", "program": "our DFT code", "energy_above_hull_meV_per_atom": 5, "magnetic_order": "none"}, "notes_on_the_results": {"notes": ["The highest energy at which Rb 4p holds most of the states is −7.66 eV, and the next band begins 0.30 eV above that.", "The rest of the states lies in shells that aren't named, such as most elements' outer s, or in no orbital, as between the atoms. At the conduction-band bottom it is so large that the named shells are a poor description. Most metals' empty p shells aren't projected on, so their neighbours' counts and shares take in part of that weight."]}, "run_times": {"this_property": ["Our DFT code, r²SCAN single point with density of states (44 atoms, 48 k-points, 336-point k-mesh for the density of states): 58 s on 16 vCPUs (AMD EPYC)."]}}